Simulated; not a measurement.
{"formula": "RbNaBr2", "space_group": "R-3m", "property": "effective masses", "method": {"name": "r²SCAN+rVV10 without spin–orbit coupling or phonons, as the bare bands' conductivity masses, averaged over each edge's carriers at 300 K", "program": "The DFT code and BoltzTraP2 26.3.1", "known_error": "We have no test on bands as narrow as its holes', whose masses depend strongly on the functional, and whose real carriers often hop as small polarons, while in our tests the electrons' masses of 12 semiconductors were 8% off HSE06's."}, "notes": ["A carrier's mass is the harmonic mean over directions.", "The distance to the next band is the least at one k-point, among the states within 0.1 eV of the edge.", "The remaining notes are on the crystal's structure and ground state.", "The gap of a halide in r²SCAN+rVV10 is typically 25 to 35% too narrow, by our tests."], "caution": "The crystal's structure or ground state is in some doubt; see the notes after the results.", "structure": {"cell": {"a": 4.45, "c": 22.591}, "sites": [["Rb", "3a", 0, 0, 0], ["Na", "3b", 0, 0, 0.5], ["Br", "6c", 0, 0, 0.2372]], "relaxed_in": "r²SCAN+rVV10", "starting_structure": "a calculated one from the Alexandria database"}, "values": {"electron_mass_mₑ": 0.36, "electron_masses_by_direction_mₑ": {"in the ab plane": 0.37, "along c": 0.36}, "electron_density_of_states_mass_mₑ": 0.36, "effective_density_of_conduction_states_at_300_K_per_cm3": 5.4e+18, "conduction_bottom_at": "Γ", "distance_to_the_next_conduction_band_eV": 2.02, "hole_mass_mₑ": 3.3, "hole_masses_by_direction_mₑ": {"in the ab plane": 3.5, "along c": 3.1}, "hole_density_of_states_mass_mₑ": 4.2, "effective_density_of_valence_states_at_300_K_per_cm3": 2.2e+20, "valence_top_at": "Γ", "distance_to_the_next_valence_band_eV": 0.0}, "ground_state": {"method": "r²SCAN+rVV10", "program": "dft", "energy_above_hull_meV_per_atom": 29, "magnetic_order": "none"}, "notes_on_the_results": {"notes": ["The remaining notes are on the crystal's structure and ground state.", "Learned potentials relaxed some other structures of this formula and put them higher, and DFT didn't calculate them, so one may still be lower."]}, "run_times": {"this_property": ["r²SCAN+rVV10 single point with band energies, 4 runs (4 atoms, 75 k-points): from 7 s (bands at 58 k-points) to 11 s (bands at 265 k-points) on 4 vCPUs (Intel Xeon), summing to 33 s.", "r²SCAN+rVV10 single point with band energies, 2 runs (4 atoms, 75 k-points, bands at 320 k-points): 4 to 7 s each on 16 vCPUs.", "BoltzTraP2, band interpolation and Boltzmann transport (4 atoms, 6 bands, 402 irreducible k-points): 24 s on 4 vCPUs (Intel Xeon).", "Together these used 6.7 vCPU-minutes."]}}